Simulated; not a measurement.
{"formula": "Ti3SiC2", "space_group": "P6_3/mmc", "property": "sound speeds, the Debye temperature, and rough estimates of the thermal conductivity", "method": {"name": "Christoffel's equation for sound, starting from the crystal as relaxed in BEEF-vdW", "program": "VASP 6.6.1", "run_in": "BEEF-vdW", "by_quantity": ["Debye temperature, longitudinal speed of sound, transverse speed of sound: BEEF-vdW, from the elastic constants"], "in_general": "The elastic constants, from strained cells in the ground state's own method, give the speeds and the Debye temperature. Cahill's model gives the conductivity of a glass, and Slack's formula a rough one for the crystal, with no scattering calculated and the anharmonicity guessed from Poisson's ratio. In our test on 51 measured crystals, with r²SCAN's elastic constants, Slack's was typically off by a factor of 2.6, either way. The ground state's own program gives the stresses. Our own scripts fit the elastic constants to them, and apply the published formulas."}, "structure": {"cell": {"a": 3.071, "c": 17.699}, "sites": [["Ti", "2a", 0, 0, 0], ["Ti", "4f", "1/3", "2/3", 0.1352], ["Si", "2b", 0, 0, 0.25], ["C", "4f", "1/3", "2/3", 0.5724]], "relaxed_in": "BEEF-vdW", "starting_structure": "a measured one from the Crystallography Open Database"}, "values": {"longitudinal_sound_speed_of_a_polycrystal_in_km/s": 9.12, "shear_sound_speed_of_a_polycrystal_in_km/s": 5.6, "Debye_mean_of_the_sound_speeds_in_km/s": 6.18, "highest_sound_speed_in_any_direction_in_km/s": 9.27, "lowest_sound_speed_in_any_direction_in_km/s": 5.33, "acoustic_impedance_of_a_polycrystal_in_MRayl": 41.0, "Debye_temperature_from_the_elastic_constants_in_K": 803, "least_lattice_thermal_conductivity_at_300_K_by_Cahill's_model_in_W/(m_K)": 1.5, "lattice_thermal_conductivity_at_300_K_by_Slack's_formula_in_W/(m_K)": null}, "notes_on_the_results": {"notes": ["Sound, from the elastic constants by VASP's BEEF-vdW: in a polycrystal 9.12 km/s lengthwise and 5.60 in shear, from a bulk modulus of 186 GPa, a shear modulus of 141 GPa and a density of 4.50 g/cm³. Its acoustic impedance is 41.0 MRayl.", "The three waves' speeds in km/s are 8.98, 5.86 and 5.53 along a; 8.89, 5.86 and 5.86 along c. Over all directions they range from 5.33 to 9.27.", "Debye temperature: 803 K, from a mean speed of 6.18 km/s, which is over the single crystal's directions and weights the slowest waves most.", "Cahill's model gives 1.50 W/(m K) at 300 K for the conductivity that its lattice would have as a glass, which is roughly the least that it could have.", "In BEEF-vdW it is a metal, whose electrons carry and scatter heat, so Slack's estimate is left out."]}, "run_times": {"this_calculation": ["The learned potential PET-OMat, finite-difference Hessian to precondition DFT's relaxation, 4 runs (12 atoms): 8 to 9 s each on 4 vCPUs (Intel Xeon), summing to 34 s.", "VASP, BEEF-vdW relaxation in a fixed cell for the elastic constants, 4 runs (12 atoms, 1,444 k-points): from 9.7 min (2 steps) to 37 min (3 steps) on 16 vCPUs, summing to 82 min.", "Together these used 22 vCPU-hours."]}}